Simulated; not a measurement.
{"material": "amorphous SiO₂/largely crystalline HfO₂ with an oxide layer of 75% Ba and 25% Eu", "family": "dipole layers between amorphous silica and largely crystalline hafnia", "design": {"dopant": "Eu", "codopant": "Ba", "share": 75}, "added_cations_1e14_per_cm2": {"Ba": 5.44, "Eu": 1.81}, "method": "Learned potentials made this structure. NEP89 quenched the two films, and PET-MAD relaxed them, and then, with every mass set to 25 u, melted the middle of the stack at 5000 K, held it at 3200 K for 4.5 ps, cooled it to 1400 K in 9 ps and then to 100 K, and relaxed it. r²SCAN in VASP at 420 eV (PAW, Γ point, dipole correction) then relaxed it for up to 12 steps, towards 0.12 eV/Å. Atoms tagged 0 stayed where the potentials put them, and those tagged 2 moved as one body. A threshold shift is the vacuum step of a blank, which is the same stack with a layer of HfO₂, less this stack's. The learned potential is poor for open 4f shells, so it melted Y in place of Eu, and only the DFT relaxation tells the two apart. There Eu is trivalent, with its 4f electrons held in the core, so their levels are left out of the gap. Our DFT code has no PAW file of Eu, Gd or Yb with 4f in the core, so VASP calculated these cells. The undoped ones are our DFT code's.", "check_against_measurements": "This method missed its check: for six elements, differences between mean shifts were 0.32 V off, where 0.25 was allowed and predicting no change gives 0.44. That supports a large change's direction, and not its size. The other quantities are unchecked. No measured shift was compared for Ba. No measured shift was compared for Eu.", "limits": "There is no silicon channel, gate metal or fixed charge, and the layer was put at the interface by hand. The potentials have no explicit long-range electrostatics. PET-MAD's energies favour large dipoles more than r²SCAN's do, so it probably exaggerates differences between layers. The slab's free faces can set its gap. The melt's height is fixed by an assumed volume for each oxide, which the added thickness mostly repeats.", "note": "This is one small glass. Its step scatters from glass to glass by 0.6 to 1.2 V, depending on the layer, so only the mean of many is a prediction. A state's shares are of its weight inside VASP's PAW spheres, and another division would give other shares.", "zero_of_the_shifts": "The blank only adds HfO₂ to HfO₂, which should shift nothing, yet its vacuum step lies 0.26 ± 0.05 V from that of the stack with no layer, for an unknown cause. So the zero of these shifts is unsure by about that much, and those from the blank were mostly more negative than the measured ones.", "threshold_shift_of_all_cells_V": {"mean": -1.198, "standard_error": 0.086, "cells": 127, "mean_from_the_stack_with_no_layer": -0.934}, "r2SCAN": {"vacuum_step_hafnia_less_silica_eV": -0.957, "slab_gap_eV": 4.436, "highest_filled_state_shares": {"O": 0.9, "Si": 0.0, "Hf": 0.04, "Ba": 0.03, "Eu": 0.03}, "lowest_empty_state_shares": {"O": 0.24, "Si": 0.04, "Hf": 0.1, "Ba": 0.13, "Eu": 0.5}, "threshold_shift_V": -0.949, "largest_force_left_eV_per_angstrom": 0.517, "dopants": {"Ba": {"effective_coordination_number": 5.28, "oxygen_bond_angstrom": 2.722, "share_of_its_oxygens_on_Si": 0.7, "share_of_its_oxygens_on_Hf": 0.39}, "Eu": {"effective_coordination_number": 5.76, "oxygen_bond_angstrom": 2.346, "share_of_its_oxygens_on_Si": 0.2, "share_of_its_oxygens_on_Hf": 0.8}}, "Si_O_Si_bridges": 42, "oxygens_on_one_Si": 12, "O_O_bonds": 0}, "structure_from_the_learned_potentials": {"cell_angstrom": [10.5, 10.5, 30.0], "elements": "O O O O O Si O Si O O O O Si O Si O Si O Si O O O O Si O Si Si Si O Si O O O Si O Si Si O Si Si O O Si O O Si O Si O O O O O O O Si Si O O O O Si O O O O O O Si O O Si O Hf O O O O Hf Hf O O Hf O O Hf O O Hf O Hf O O O O O Hf O Hf O O O O O O O Hf O O O Hf Hf Hf O O Hf O Hf Hf O O O Hf Hf Hf O O O O O O Hf Hf Hf O O Hf O O O O O O Hf Ba O Ba Ba O O Eu Eu O O O O Ba Ba O Ba O", "tags": "00010111010101100110000000010110111000000010110111001100010111111011110112222121121122112121222212112222122121122112121222111122211211121111121211111111111111111", "positions_angstrom": [[1.98, 3.914, 8.12], [7.871, 2.614, 8.238], [5.545, 5.747, 6.742], [4.975, 7.876, 10.481], [4.013, 0.08, 6.162], [4.28, 9.703, 13.7], [3.262, 4.545, 10.571], [1.017, 4.174, 13.721], [9.98, 6.447, 5.36], [5.753, 7.279, 17.04], [4.756, 4.007, 8.51], [6.477, 0.935, 11.743], [0.583, 4.335, 8.85], [7.009, 9.412, 10.193], [3.516, 8.228, 11.136], [0.914, 9.46, 9.1], [7.845, 2.907, 6.623], [9.996, 4.4, 13.123], [1.994, 0.062, 9.704], [8.814, 4.104, 6.102], [8.344, 1.584, 5.788], [6.611, 7.559, 8.419], [1.002, 4.284, 5.706], [5.262, 9.753, 6.778], [1.362, 9.98, 6.586], [8.335, 0.04, 6.31], [10.143, 5.045, 6.201], [8.688, 3.536, 12.606], [5.351, 8.254, 6.155], [5.848, 4.452, 12.655], [8.666, 2.17, 13.415], [2.798, 0.661, 8.414], [1.233, 4.799, 15.208], [7.712, 0.047, 11.149], [4.13, 0.648, 12.898], [9.176, 7.733, 5.999], [5.084, 4.227, 6.94], [10.095, 8.07, 7.295], [2.203, 3.553, 6.532], [0.196, 9.522, 7.651], [6.27, 3.27, 6.372], [4.989, 9.603, 8.365], [5.087, 1.668, 12.051], [9.394, 0.018, 7.565], [8.659, 0.99, 10.208], [4.596, 3.806, 10.101], [2.123, 1.965, 6.227], [2.096, 5.459, 11.139], [8.496, 9.751, 12.283], [5.777, 4.494, 11.002], [6.756, 10.362, 6.649], [8.835, 9.25, 5.381], [2.469, 7.024, 10.97], [3.722, 8.454, 12.741], [10.26, 2.956, 9.022], [2.582, 0.539, 6.814], [6.294, 7.138, 6.872], [3.05, 9.602, 10.512], [7.734, 7.048, 6.191], [1.909, 5.192, 12.733], [8.598, 3.418, 10.949], [7.35, 7.646, 17.184], [5.12, 5.646, 13.4], [1.485, 2.649, 13.762], [1.349, 1.076, 10.703], [10.331, 5.324, 7.803], [4.51, 2.258, 10.646], [0.788, 5.105, 10.26], [8.816, 2.496, 9.6], [5.321, 2.935, 13.085], [3.7, 4.014, 6.124], [5.874, 8.659, 9.347], [7.055, 2.614, 18.873], [1.79, 7.403, 23.112], [5.287, 0.72, 24.64], [0.039, 1.033, 22.813], [5.286, 3.527, 24.578], [7.038, 0.082, 18.958], [8.79, 2.153, 23.107], [5.336, 1.224, 19.111], [1.856, 7.792, 17.17], [1.787, 0.72, 24.635], [3.484, 3.893, 20.402], [8.76, 10.259, 20.773], [5.291, 8.78, 24.586], [5.29, 7.404, 23.116], [3.72, 8.013, 18.98], [0.008, 0.075, 19.109], [3.54, 10.069, 24.211], [1.775, 7.71, 20.812], [0.041, 10.071, 24.209], [7.012, 5.418, 19.108], [3.539, 1.034, 22.82], [8.79, 5.968, 24.637], [5.284, 5.966, 24.639], [7.043, 8.812, 22.635], [1.772, 1.216, 19.272], [0.039, 6.286, 22.818], [8.725, 1.252, 19.179], [3.392, 2.604, 18.827], [1.788, 5.967, 24.633], [3.539, 6.287, 22.817], [1.786, 3.527, 24.572], [7.038, 6.288, 22.824], [3.534, 0.093, 19.1], [3.532, 3.557, 22.622], [0.036, 4.816, 24.202], [1.782, 10.257, 20.79], [0.039, 8.807, 22.631], [5.178, 4.983, 20.653], [0.112, 3.9, 20.483], [3.535, 4.817, 24.204], [5.288, 2.153, 23.111], [8.77, 2.452, 20.916], [5.792, 9.361, 14.058], [7.04, 10.07, 24.216], [5.276, 2.464, 20.861], [1.788, 2.152, 23.104], [7.062, 9.185, 20.53], [1.792, 8.778, 24.581], [8.788, 3.529, 24.576], [0.034, 3.558, 22.619], [1.814, 6.696, 18.994], [5.256, 6.494, 19.216], [0.005, 9.151, 20.601], [8.786, 7.687, 20.998], [7.037, 3.561, 22.625], [7.039, 1.038, 22.826], [8.791, 8.779, 24.589], [1.81, 5.02, 20.583], [9.11, 0.97, 17.142], [7.037, 4.818, 24.208], [7.003, 3.865, 20.484], [3.573, 9.193, 20.605], [8.864, 4.944, 20.694], [8.794, 0.721, 24.637], [8.842, 6.45, 19.32], [3.517, 5.488, 18.735], [5.382, 7.678, 20.914], [7.299, 7.957, 18.87], [1.781, 2.463, 20.952], [3.548, 8.811, 22.63], [8.1, 8.832, 16.373], [8.79, 7.406, 23.117], [3.098, 2.169, 15.827], [8.438, 6.408, 17.19], [9.688, 4.08, 16.71], [0.281, 0.61, 12.766], [5.001, 0.818, 17.077], [7.454, 4.58, 12.99], [3.498, 9.444, 17.195], [10.37, 9.568, 17.216], [0.098, 5.424, 18.789], [5.328, 10.258, 20.733], [3.283, 9.692, 14.963], [10.335, 8.008, 18.92], [7.052, 7.605, 12.83], [3.181, 6.59, 14.92], [1.755, 0.396, 17.194], [7.161, 0.628, 15.518], [0.095, 2.641, 18.898]]}, "structure_after_r2SCAN": {"cell_angstrom": [10.5, 10.5, 30.0], "elements": "O O O O O Si O Si O O O O Si O Si O Si O Si O O O O Si O Si Si Si O Si O O O Si O Si Si O Si Si O O Si O O Si O Si O O O O O O O Si Si O O O O Si O O O O O O Si O O Si O Hf O O O O Hf Hf O O Hf O O Hf O O Hf O Hf O O O O O Hf O Hf O O O O O O O Hf O O O Hf Hf Hf O O Hf O Hf Hf O O O Hf Hf Hf O O O O O O Hf Hf Hf O O Hf O O O O O O Hf Ba O Ba Ba O O Eu Eu O O O O Ba Ba O Ba O", "tags": "00010111010101100110000000010110111000000010110111001100010111111011110112222121121122112121222212112222122121122112121222111122211211121111121211111111111111111", "positions_angstrom": [[1.98, 3.914, 8.12], [7.871, 2.614, 8.238], [5.545, 5.747, 6.742], [5.141, 8.002, 10.54], [4.013, 0.08, 6.162], [3.78, 9.811, 13.528], [3.181, 4.36, 10.612], [0.998, 4.402, 13.522], [9.98, 6.447, 5.36], [5.814, 7.263, 16.432], [4.756, 4.007, 8.51], [6.442, 0.832, 11.824], [0.583, 4.335, 8.85], [7.127, 9.563, 10.025], [3.602, 8.217, 11.004], [0.914, 9.46, 9.1], [7.845, 2.907, 6.623], [9.95, 4.628, 13.005], [2.001, 0.056, 9.694], [8.814, 4.104, 6.102], [8.344, 1.584, 5.788], [6.611, 7.559, 8.419], [1.002, 4.284, 5.706], [5.262, 9.753, 6.778], [1.362, 9.98, 6.586], [8.335, 0.04, 6.31], [10.143, 5.045, 6.201], [8.676, 3.719, 12.492], [5.351, 8.254, 6.155], [5.805, 4.496, 12.601], [8.698, 2.354, 13.304], [2.798, 0.661, 8.414], [1.224, 4.932, 15.038], [7.733, 0.063, 11.15], [4.004, 0.691, 12.68], [9.176, 7.733, 5.999], [5.084, 4.227, 6.94], [10.095, 8.07, 7.295], [2.203, 3.553, 6.532], [0.196, 9.522, 7.651], [6.27, 3.27, 6.372], [4.989, 9.603, 8.365], [5.075, 1.659, 11.959], [9.394, 0.018, 7.565], [8.672, 1.106, 10.321], [4.573, 3.791, 10.078], [2.123, 1.965, 6.227], [2.148, 5.493, 11.02], [8.435, 9.766, 12.333], [5.7, 4.568, 10.963], [6.756, 10.362, 6.649], [8.835, 9.25, 5.381], [2.708, 6.951, 10.646], [3.659, 8.427, 12.613], [10.26, 2.956, 9.022], [2.582, 0.539, 6.814], [6.294, 7.138, 6.872], [3.086, 9.58, 10.418], [7.734, 7.048, 6.191], [1.881, 5.476, 12.61], [8.542, 3.591, 10.849], [7.364, 7.781, 16.58], [5.041, 5.623, 13.402], [1.494, 2.898, 13.452], [1.384, 1.078, 10.695], [10.331, 5.324, 7.803], [4.642, 2.222, 10.514], [0.793, 5.167, 10.212], [8.804, 2.555, 9.599], [5.316, 2.936, 12.99], [3.7, 4.014, 6.124], [5.967, 8.724, 9.33], [7.143, 2.898, 18.246], [1.84, 7.68, 22.456], [5.338, 0.997, 23.984], [0.09, 1.31, 22.157], [5.337, 3.804, 23.922], [7.06, 0.35, 18.331], [8.841, 2.43, 22.451], [5.393, 1.51, 18.542], [1.855, 8.084, 16.666], [1.838, 0.997, 23.979], [3.507, 4.162, 19.797], [8.795, 10.51, 20.123], [5.341, 9.057, 23.93], [5.341, 7.681, 22.46], [3.848, 8.314, 18.315], [0.064, 0.331, 18.501], [3.591, 10.345, 23.555], [1.837, 7.981, 20.174], [0.092, 10.347, 23.553], [7.064, 5.706, 18.529], [3.589, 1.311, 22.164], [8.84, 6.244, 23.981], [5.335, 6.243, 23.984], [7.094, 9.089, 21.979], [1.815, 1.473, 18.678], [0.09, 6.563, 22.162], [8.778, 1.478, 18.576], [3.418, 2.902, 18.232], [1.838, 6.243, 23.977], [3.589, 6.564, 22.161], [1.836, 3.804, 23.916], [7.089, 6.565, 22.168], [3.61, 0.402, 18.527], [3.583, 3.833, 21.966], [0.087, 5.093, 23.546], [1.833, 10.504, 20.156], [0.089, 9.084, 21.976], [5.19, 5.242, 19.979], [0.153, 4.164, 19.855], [3.586, 5.094, 23.548], [5.338, 2.429, 22.455], [8.817, 2.711, 20.286], [5.042, 9.476, 14.465], [7.091, 10.347, 23.56], [5.336, 2.743, 20.236], [1.838, 2.429, 22.448], [7.092, 9.438, 19.889], [1.843, 9.055, 23.925], [8.838, 3.805, 23.92], [0.085, 3.835, 21.963], [1.806, 6.938, 18.406], [5.267, 6.738, 18.57], [0.049, 9.415, 19.969], [8.816, 7.959, 20.359], [7.088, 3.838, 21.969], [7.09, 1.314, 22.17], [8.841, 9.056, 23.933], [1.861, 5.295, 19.966], [9.131, 1.162, 16.541], [7.088, 5.094, 23.552], [7.059, 4.142, 19.853], [3.641, 9.456, 19.958], [8.908, 5.2, 20.081], [8.844, 0.998, 23.981], [8.893, 6.704, 18.718], [3.515, 5.779, 18.028], [5.444, 7.94, 20.27], [7.336, 8.234, 18.199], [1.821, 2.748, 20.329], [3.598, 9.087, 21.974], [7.908, 8.902, 15.55], [8.841, 7.683, 22.461], [3.181, 2.765, 15.507], [8.527, 6.627, 16.607], [9.504, 4.156, 16.181], [0.314, 0.744, 12.774], [5.023, 1.219, 16.516], [7.4, 4.67, 12.946], [3.619, 9.821, 16.528], [10.56, 9.805, 16.564], [0.13, 5.672, 18.22], [5.39, 10.525, 20.131], [2.423, 9.925, 14.394], [10.365, 8.254, 18.316], [6.847, 7.799, 13.268], [3.174, 6.687, 14.862], [1.829, 0.785, 16.673], [7.129, 0.842, 15.001], [0.106, 2.883, 18.296]]}, "run_times": ["melt and quench of 2 cells with the learned potential PET-MAD, 64 runs (161 atoms): 1,944 to 5,264 s each on 4 vCPUs (AMD EPYC, Intel Xeon).", "r²SCAN relaxation in VASP, 128 runs (161 atoms): 1,142 to 6,429 s each on 16 vCPUs (AMD EPYC, Intel Xeon).", "HSE06 single point in VASP, 4 runs (161 atoms): 1,401 to 2,580 s each on 16 vCPUs (AMD EPYC)."]}